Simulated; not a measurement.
{"formula": "BaLa2(TeO6)(O2)", "space_group": "P-1", "property": "effective masses", "method": {"name": "r²SCAN without spin–orbit coupling or phonons, as the bare bands' conductivity masses, averaged over each edge's carriers at 300 K", "program": "The DFT code and BoltzTraP2 26.3.1", "known_error": "We have no test on bands as narrow as its holes', whose masses depend strongly on the functional, and whose real carriers often hop as small polarons, while in our tests the electrons' masses of 12 semiconductors were 8% off HSE06's."}, "notes": ["A carrier's mass is the harmonic mean over directions.", "The distance to the next band is the least at one k-point, among the states within 0.1 eV of the edge.", "Coordinates of k are in the reciprocal axes of the conventional cell.", "The remaining notes are on the crystal's structure and ground state.", "The gap in r²SCAN is typically 20 to 30% too narrow, by our tests."], "values": {"electron_mass_mₑ": 0.73, "electron_masses_by_direction_mₑ": {"at 11° from [1−10]": 0.62, "at 2° from [11−1]": 0.7, "at 12° from [011]": 0.92}, "electron_density_of_states_mass_mₑ": 0.72, "effective_density_of_conduction_states_at_300_K_per_cm3": 1.5e+19, "conduction_bottom_at": "Γ", "distance_to_the_next_conduction_band_eV": 1.45, "hole_mass_mₑ": 5.5, "hole_masses_by_direction_mₑ": {"at 2° from [1−10]": 2.6, "at 12° from [11−1]": 8.4, "at 16° from c": 20}, "hole_density_of_states_mass_mₑ": 5.6, "effective_density_of_valence_states_at_300_K_per_cm3": 3.3e+20, "valence_top_at": "zone-boundary point k = (0, 0.5, 0.5)", "distance_to_the_next_valence_band_eV": 0.53}, "structure": {"cell": {"a": 5.724, "b": 5.876, "c": 7.22, "alpha": 74.22, "beta": 79.75, "gamma": 70.42}, "sites": [["Ba", "1a", 0, 0, 0], ["La", "2i", 0.4156, 0.3387, 0.3326], ["Te", "1b", 0, 0, 0.5], ["O", "2i", 0.1122, 0.1874, 0.2605], ["O", "2i", 0.2365, 0.0642, 0.6272], ["O", "2i", 0.2605, 0.7016, 0.4555], ["O", "2i", 0.4066, 0.6195, 0.008]], "relaxed_in": "r²SCAN", "starting_structure": "a calculated one from the Alexandria database"}, "ground_state": {"method": "r²SCAN", "program": "dft", "energy_above_hull_meV_per_atom": 118, "magnetic_order": "none"}, "run_times": {"this_property": ["r²SCAN single point with band energies, 5 runs (12 atoms, 48 k-points): from 9 s to 13 s (both of those: bands at 320 k-points) on 16 vCPUs (AMD EPYC), summing to 58 s.", "BoltzTraP2, band interpolation and Boltzmann transport (12 atoms, 2 bands, 649 irreducible k-points): 14 s on 4 vCPUs (AMD EPYC).", "Together these used 16 vCPU-minutes."]}}